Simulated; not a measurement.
{"formula": "Tl2PrBiS4", "space_group": "P2/m", "property": "refractive index and optical absorption", "method": {"name": "r²SCAN+rVV10 by independent particles, moved to HSE06's gap, without excitons, local fields, phonons or spin–orbit coupling", "program": "Our DFT code (and our DFT code for the ground state's spin–orbit coupling)", "known_error": "In our test on PbTe, whose gap spin–orbit coupling nearly closes, this method falsely made it a solar cell of 28% efficiency."}, "notes": ["The remaining notes are on the crystal's structure and ground state.", "Pr is calculated as trivalent, with its 4f electrons held in the core, so their moment and levels are left out. Its PAW file is pslibrary's, regenerated with an added f projector that was set by agreement with VASP.", "The ground state's two gaps alone don't show whether spin–orbit coupling has inverted the bands.", "Without spin–orbit coupling, the gap in r²SCAN+rVV10 of a compound of Pb, Bi or Po can be far wider than the real one, as it is in PbTe and Bi₂Te₃.", "With spin–orbit coupling a gap in r²SCAN+rVV10 is usually too narrow, unless the bands are inverted, so it needn't be nearer the real one than the gap without."], "caution": "Some of these results are doubtful; see the notes after them.", "values": {"refractive_index_at_long_wavelengths": 3.03, "electronic_permittivity": 9.21, "refractive_index_at_589_nm": 3.59, "refractive_index_at_589_nm_by_polarisation": {"at 13° from a": 3.49, "at 31° from c": 3.63, "along b": 3.64}, "birefringence_at_long_wavelengths": 0.054, "birefringence_at_589_nm": 0.15, "abbe_number": null, "onset_of_direct_absorption_at_1_per_μm_eV": 1.96, "onset_above_band_gap_eV": 0.61, "onset_of_direct_absorption_at_10_per_μm_eV": 2.67, "direct_absorption_at_589_nm_per_μm": 2.4, "efficiency_of_an_ideal_solar_cell_0.5_μm_thick_by_direct_absorption_percent": 16.4}, "structure": {"cell": {"a": 7.18, "b": 4.139, "c": 7.77, "beta": 107.94}, "sites": [["Tl", "1a", 0, 0, 0], ["Tl", "1e", 0.5, 0.5, 0], ["Pr", "1f", 0, 0.5, 0.5], ["Bi", "1g", 0.5, 0, 0.5], ["S", "2m", 0.2393, 0, 0.7101], ["S", "2n", 0.2651, 0.5, 0.2894]], "relaxed_in": "r²SCAN+rVV10", "starting_structure": "a calculated one from the Alexandria database"}, "ground_state": {"method": "r²SCAN+rVV10", "program": "Our DFT code, and our DFT code for spin–orbit coupling", "energy_above_hull_meV_per_atom": 8, "magnetic_order_without_4f_moments": "none"}, "notes_on_the_results": {"notes": ["Spin–orbit coupling takes much of r²SCAN+rVV10's gap, so this spectrum, which lacks it, may be far from the real one.", "Every transition is moved up by 0.25 eV, which makes the least direct gap 1.73 eV, as in HSE06. The band gap in HSE06 is 1.36 eV, and without phonons nothing is absorbed between the two.", "The transition across r²SCAN+rVV10's least direct gap, at Γ, is allowed: its Kane energy 2|p|²/m is 1.36 eV, as a mean over polarisations.", "Some polarisation reaches 1 per μm at 1.78 eV, and at 2.14 eV all of them do, a spread of 0.36 eV. The first polarisation lies at 36° from a and the last at 32° from c, 76° apart.", "Up to 9 eV, the mean ε₂, smoothed by 0.1 eV, has a peak of 17 at 3.8 eV.", "Light of 589 nm lies above the direct gap, so the index there is the real part of a complex one, which we haven't tested and which can change fast with the wavelength. The mean index rises by 0.3898 from 656 to 486 nm, for an Abbe number of 6.7, which doesn't count, since the crystal absorbs at or near those wavelengths.", "The mean indices, the absorption, its onsets and the efficiency are from n and k averaged over the three principal polarisations, whose permittivities are the eigenvalues of the complex tensor. The electronic permittivity is the mean of those eigenvalues in the static limit, and so needn't be the mean index squared. At 589 nm the three polarisations have indices of 3.52, 3.61 and 3.64, and coefficients 4πk/λ of 0.95, 3.4 and 2.9 per μm. The principal polarisations aren't all linear here, so their indices differ from those of linear ones, which give the birefringence. The onsets that are given for single polarisations are for linear ones, which needn't be these. Where the polarisations differ much, a real film or powder can be far from their mean, depending on its grains' size and orientation.", "Sunlight (AM1.5G) offers 34.5 mA/cm² above the band gap of 1.36 eV, of which a film 500 nm thick on a mirror, with no reflection at its front, absorbs 17.1 by direct transitions. With only the radiative loss of a perfect absorber with that gap, a film's efficiency would be 16.4%. With so indirect a gap a real film also absorbs with a phonon's help, as silicon does, and could be far more efficient.", "With Tl and Bi, spin–orbit coupling could lower the edge by anything from almost nothing to about 1.2 eV, and no value from this spectrum is corrected for that. If p, d or f levels of Tl and Bi form a band edge, spin–orbit coupling mixes them, which can shrink the spread between polarisations. The 4f electrons of Pr are held in the core, so every transition from or to them is missing, and the real crystal can absorb light below these onsets.", "Spin–orbit coupling, which is left out, may take much of so narrow a gap or invert it, which would make this spectrum's edge false.", "The onsets share the error of HSE06's gap. We have no test on a narrow gap among heavy atoms with 4f electrons in the core, and in our tests on 56 compounds of Tl, Pb or Bi, HSE06 without spin–orbit coupling missed the measured gap by 0.5 eV on average, and was usually too wide.", "The remaining notes are on the crystal's structure and ground state.", "The earlier builds can't add it with PAW files that hold 4f electrons in the core. The two runs' gaps are 0.47 eV with the coupling and 1.05 eV without it. The gap with the coupling is given as it stands, so its difference from the ground state's own gap includes the change of PAW data."]}, "run_times": {"this_property": ["Our DFT code, HSE06 single point with band energies (8 atoms, 72 k-points, bands at 4 k-points): 2.4 min on 16 vCPUs (Intel Xeon).", "Our DFT code, r²SCAN+rVV10 single point with independent-particle optics (8 atoms, 80 k-points, 83 bands, k·p interpolation between the k-points): 37 s on 4 vCPUs (Intel Xeon).", "Our DFT code, r²SCAN+rVV10 single point with independent-particle optics (8 atoms, 80 k-points, 1 k-point for the optics, 18 empty bands): 23 s on 4 vCPUs (Intel Xeon).", "Together these used 42 vCPU-minutes."]}}